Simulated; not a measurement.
{"formula": "La2Ir3AgAs4", "space_group": "P-4m2", "property": "relaxed structure and formation energy", "method": {"name": "r²SCAN", "program": "dft", "known_error": "On compounds other than oxides and halides in our tests, it missed measured formation enthalpies by 0.06 eV per atom and volumes by 1.6% on average. Its competing phases and elements may have used any of our builds. Put on one zero, their energies agreed within 0.13 meV per atom in nine of ten, but about one magnetic run in fifty ended in another state."}, "notes": ["A learned potential took the relaxation's first steps, and DFT finished it. No distortion of lower symmetry was looked for, except any that an order of spins or orbitals brings, so the crystal may be unstable against one.", "The values with spin–orbit coupling rest on a further run, with no atom moved and the spins started along c. All the others leave it out.", "The hull is built from a list of measured and predicted phases of these elements, in the same method. Most of those were relaxed by a learned potential and then loosely by DFT, which in a few left the potential's cell as it was.", "In our tests the cohesive energies of 22 transition metals missed by 0.4 eV per atom on average, and a compound carries its elements' errors in proportion.", "The states at the Fermi level are averaged over about 0.1 eV.", "A label such as Ir1 counts that element's sites, in the structure's order.", "The formation energy is relative to double hcp La, fcc Ir, fcc Ag and black As (not its usual form).", "Our list of phases has no other structure of this formula, so none was compared."], "caution": "Some of these results are doubtful; see the notes after them.", "values": {"formation_energy_eV_per_atom": -0.823, "energy_above_hull_meV_per_atom": 78, "cohesive_energy_eV_per_atom": 5.18, "band_gap_eV": 0.0, "states_at_fermi_level_per_eV_per_atom": 0.46, "unenhanced_sommerfeld_coefficient_mJ_per_K2_per_mol_of_atoms": 1.08, "density_g_per_cm3": 10.82, "volume_Å3_per_atom": 19.37, "magnetic_order": "antiferromagnetic", "kind_of_order_is_decided_in_this_method": false, "net_moment_μB_per_formula_unit": 0.0, "formation_energy_with_spin_orbit_eV_per_atom": -0.815, "band_gap_with_spin_orbit_eV": 0.0, "states_at_fermi_level_with_spin_orbit_per_eV_per_atom": 0.4, "dimensions_of_bonding": 3, "is_polar": false, "nearest_neighbours_Å": {"Ir–As": 2.46, "Ag–As": 2.62, "La–As": 3.28}, "neighbours": {"La": "8 As (4 at 3.28 and 4 at 3.33 Å), 7 Ir (2 at 3.37, 4 at 3.39 and 1 at 3.52 Å) and 2 Ag at 3.37 Å [1 more As at 3.94 Å]", "Ir1": "4 As at 2.62 Å, 4 Ag at 3.12 Å and 4 La at 3.37 Å [IrAs₄ tetrahedron, angles 107 to 115°]", "Ir2": "5 As (1 at 2.46 and 4 at 2.47 Å) and 5 La (4 at 3.39 and 1 at 3.52 Å) [distorted IrAs₅ square pyramid]", "Ag": "4 As at 2.62 Å, 4 Ir at 3.12 Å and 4 La at 3.37 Å [AgAs₄ tetrahedron, angles 107 to 115°]", "As1 and As2": "4 Ir at 2.47 Å and 4 La at 3.28 Å", "As3": "3 Ir (1 at 2.46 and 2 at 2.62 Å), 2 Ag at 2.62 Å and 4 La at 3.33 Å"}, "shortest_distances_of_other_pairs_Å": {"Ir–Ir": 3.82}, "lowest_mixture_of_other_formulas": [{"formula": "LaAs", "space_group": "Fm-3m", "share_of_atoms": 0.4, "formation_energy_eV_per_atom": -1.838, "structure_is_from": "the Materials Project"}, {"formula": "IrAs2", "space_group": "P2_1/c", "share_of_atoms": 0.3, "formation_energy_eV_per_atom": -0.555, "structure_is_from": "the Materials Project"}, {"formula": "Ir", "share_of_atoms": 0.2}, {"formula": "Ag", "share_of_atoms": 0.1}], "energy_above_that_mixture_meV_per_atom": 78}, "structure": {"cell": {"a": 4.419, "c": 9.92}, "sites": [["La", "2g", 0, 0.5, 0.256], ["Ir", "1a", 0, 0, 0], ["Ir", "2g", 0, 0.5, 0.6106], ["Ag", "1b", 0.5, 0.5, 0], ["As", "1c", 0.5, 0.5, 0.5], ["As", "1d", 0, 0, 0.5], ["As", "2g", 0, 0.5, 0.8588]], "relaxed_in": "r²SCAN", "before_relaxation": {"source": "a calculated one from the Alexandria database", "space_group": "P-4m2", "cell": {"a": 4.452, "c": 9.94}, "sites": [["La", "2g", 0, 0.5, 0.2569], ["Ir", "1a", 0, 0, 0], ["Ir", "2g", 0, 0.5, 0.6108], ["Ag", "1b", 0.5, 0.5, 0], ["As", "1c", 0.5, 0.5, 0.5], ["As", "1d", 0, 0, 0.5], ["As", "2g", 0, 0.5, 0.8588]]}}, "notes_on_the_results": {"notes": ["Through its 8 As, La shares faces with 4 La and 5 Ir, edges with 4 La, 2 Ir and 2 Ag, and corners with 4 La, 8 Ir and 4 Ag. Through its 4 As, Ir1 shares edges with 4 La and 4 Ag, and corners with 8 La and 8 Ir (Ir–As–Ir 115 to 122°). Through its 5 As, Ir2 shares faces with 5 La, edges with 4 Ir, and corners with 4 La, 6 Ir (Ir–As–Ir 122 to 127°) and 2 Ag. Through its 4 As, Ag shares edges with 4 La and 4 Ir, and corners with 8 La, 4 Ir and 4 Ag (Ag–As–Ag 115°).", "The magnetic order is undecided, since the lowest states are too close to rank with confidence. Only some starts reach its moments, and DFT often gives such a metal moments that the real one lacks, so this one's may not be real."]}, "run_times": {"relaxation_and_ground_state": ["The learned potential PET-MAD, first guess at the structure, which DFT may not use (10 atoms): 12 s on 4 vCPUs (AMD EPYC).", "r²SCAN single point, 10 runs (10 atoms): from 15 s (192 k-points, light settings) to 51 s (512 k-points) on 4 vCPUs, summing to 4.7 min.", "r²SCAN single point, 7 runs (20 atoms, spin-polarised): from 18 s (98 k-points, light settings) to 61 s (100 k-points, light settings) on 16 vCPUs (AMD EPYC), summing to 4.8 min.", "r²SCAN relaxation (10 atoms, 196 k-points, 5 steps): 40 s on 4 vCPUs (AMD EPYC).", "r²SCAN single point with band energies (20 atoms, 256 k-points, bands at 77 k-points, spin-polarised): 60 s on 16 vCPUs (AMD EPYC).", "r²SCAN single point with density of states (20 atoms, 50 k-points, 400-point k-mesh for the density of states, spin-polarised): 31 s on 16 vCPUs (AMD EPYC).", "r²SCAN+SOC single point with density of states (20 atoms, 50 k-points, 400-point k-mesh for the density of states): 95 s on 16 vCPUs (AMD EPYC).", "Together these used 2.5 vCPU-hours."]}}